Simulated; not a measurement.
{"series": "A free film of a compound in the phase antipolar orthorhombic (Pbca) with (010) faces, 6 layers of cations thick, at +1.5% biaxial strain, bare", "what_changes": "the compound", "about": "These values are gathered from the members' own records, and the series may have further members that aren't given here. A pair of members is compared in the methods that have both. The methods disagree on it if two put it in opposite orders, each by more than any stated margin, and it's otherwise too close to tell if one is within that margin. Signs are counted likewise. A percentage is null where the mean size is within the margin. Agreement between methods doesn't show that they're right.", "quantities": [{"quantity": "the mean surface energy of its two faces, in J/m²", "methods_and_checks": ["Single points, in VASP unless another code is named, on r²SCAN+rVV10 structures that the learned potential PET-MAD searched, at 0 K with static nuclei. One-shot HSE06 is HSE06's energy and levels on r²SCAN+rVV10's orbitals, without self-consistency. r²SCAN+rVV10's bare surface energies, as means over Wulff shapes, against 17 measured on oxides, nearly all by calorimetry on powders: 28% off on average (our mark is 25%), and 7 are too large in size; the changes between them are 79% off (mark 50%), and 37 of 49 go the right way. This missed our marks. The measurements disagree too: monoclinic ZrO2 has 3.45 J/m² by its heat of solution (Radha et al., 2009), and 1.93 by that of adsorbing water (Drazin and Castro, 2015). r²SCAN+rVV10's shifts of the outer atoms, against 18 from diffraction on TiO2, Al2O3, MgO and ZnO: 64% off on average (our mark is 40%), and 12 are too large in size; 16 of 18 have the right sign. This missed our marks. A search with twice the effort, from another seed, found a lower form, by over 0.02 J/m², in 0 of 40 bare films that keep their phase. The largest gain was 0.00 J/m², or 0% of their mean surface energy. The records give the forms so found, but a film with no such start may have missed as much."], "members": [{"member": "HfO2", "note": "A film that we count as having left this phase is 0.16 J/m² lower in r²SCAN+rVV10. Any faces with which it leaves its phase are passed over, so its faces needn't be those that it has at other thicknesses.", "r²SCAN+rVV10": 2.065, "r²SCAN": 1.772, "PBEsol": 1.643, "LDA": 1.888, "one-shot HSE06": 1.555}, {"member": "ZrO2", "note": "A film that we count as having left this phase is 0.14 J/m² lower in r²SCAN+rVV10. Any faces with which it leaves its phase are passed over, so its faces needn't be those that it has at other thicknesses.", "r²SCAN+rVV10": 1.827, "r²SCAN": 1.578, "PBEsol": 1.444, "LDA": 1.666, "one-shot HSE06": 1.409}, {"member": "Hf0.5Zr0.5O2", "note": "A film that we count as having left this phase is 0.15 J/m² lower in r²SCAN+rVV10. Any faces with which it leaves its phase are passed over, so its faces needn't be those that it has at other thicknesses.", "r²SCAN+rVV10": 1.937, "r²SCAN": 1.678, "PBEsol": 1.547, "LDA": 1.768, "one-shot HSE06": 1.502}], "agreement": {"margin": 0.02, "all methods": {"on_each_member's_sign": {"agree": 3, "disagree": 0}, "on_each_pair's_order": {"agree": 3, "disagree": 0}}, "r²SCAN against r²SCAN+rVV10": {"on_each_member's_sign": {"agree": 3, "disagree": 0}, "on_each_pair's_order": {"agree": 3, "disagree": 0}, "mean_difference": -0.267, "mean_absolute_difference_as_percent_of_the_mean_size": 13.7, "mean_absolute_difference_in_changes_between_members_as_percent_of_their_mean_size": 18.5}, "PBEsol against r²SCAN+rVV10": {"on_each_member's_sign": {"agree": 3, "disagree": 0}, "on_each_pair's_order": {"agree": 3, "disagree": 0}, "mean_difference": -0.398, "mean_absolute_difference_as_percent_of_the_mean_size": 20.5, "mean_absolute_difference_in_changes_between_members_as_percent_of_their_mean_size": 16.4}, "LDA against r²SCAN+rVV10": {"on_each_member's_sign": {"agree": 3, "disagree": 0}, "on_each_pair's_order": {"agree": 3, "disagree": 0}, "mean_difference": -0.169, "mean_absolute_difference_as_percent_of_the_mean_size": 8.7, "mean_absolute_difference_in_changes_between_members_as_percent_of_their_mean_size": 6.7}, "one-shot HSE06 against r²SCAN+rVV10": {"on_each_member's_sign": {"agree": 3, "disagree": 0}, "on_each_pair's_order": {"agree": 3, "disagree": 0}, "mean_difference": -0.454, "mean_absolute_difference_as_percent_of_the_mean_size": 23.4, "mean_absolute_difference_in_changes_between_members_as_percent_of_their_mean_size": 38.7}}}, {"quantity": "the film's energy over the compound's usual crystal, in meV per cation", "methods_and_checks": ["Single points, in VASP unless another code is named, on r²SCAN+rVV10 structures that the learned potential PET-MAD searched, at 0 K with static nuclei. One-shot HSE06 is HSE06's energy and levels on r²SCAN+rVV10's orbitals, without self-consistency. r²SCAN+rVV10's bare surface energies, as means over Wulff shapes, against 17 measured on oxides, nearly all by calorimetry on powders: 28% off on average (our mark is 25%), and 7 are too large in size; the changes between them are 79% off (mark 50%), and 37 of 49 go the right way. This missed our marks. The measurements disagree too: monoclinic ZrO2 has 3.45 J/m² by its heat of solution (Radha et al., 2009), and 1.93 by that of adsorbing water (Drazin and Castro, 2015). r²SCAN+rVV10's shifts of the outer atoms, against 18 from diffraction on TiO2, Al2O3, MgO and ZnO: 64% off on average (our mark is 40%), and 12 are too large in size; 16 of 18 have the right sign. This missed our marks. A search with twice the effort, from another seed, found a lower form, by over 0.02 J/m², in 0 of 40 bare films that keep their phase. The largest gain was 0.00 J/m², or 0% of their mean surface energy. The records give the forms so found, but a film with no such start may have missed as much."], "members": [{"member": "HfO2", "note": "A film that we count as having left this phase is 0.16 J/m² lower in r²SCAN+rVV10. Any faces with which it leaves its phase are passed over, so its faces needn't be those that it has at other thicknesses.", "r²SCAN+rVV10": 600.9, "r²SCAN": 535.0, "PBEsol": 503.4, "LDA": 576.5, "one-shot HSE06": 492.4}, {"member": "ZrO2", "note": "A film that we count as having left this phase is 0.14 J/m² lower in r²SCAN+rVV10. Any faces with which it leaves its phase are passed over, so its faces needn't be those that it has at other thicknesses.", "r²SCAN+rVV10": 541.0, "r²SCAN": 485.3, "PBEsol": 460.6, "LDA": 524.7, "one-shot HSE06": 461.5}, {"member": "Hf0.5Zr0.5O2", "note": "A film that we count as having left this phase is 0.15 J/m² lower in r²SCAN+rVV10. Any faces with which it leaves its phase are passed over, so its faces needn't be those that it has at other thicknesses.", "r²SCAN+rVV10": 567.7, "r²SCAN": 510.2, "PBEsol": 482.7, "LDA": 547.6, "one-shot HSE06": 481.7}], "agreement": {"margin": 3.0, "all methods": {"on_each_member's_sign": {"agree": 3, "disagree": 0}, "on_each_pair's_order": {"agree": 3, "disagree": 0}}, "r²SCAN against r²SCAN+rVV10": {"on_each_member's_sign": {"agree": 3, "disagree": 0}, "on_each_pair's_order": {"agree": 3, "disagree": 0}, "mean_difference": -59.7, "mean_absolute_difference_as_percent_of_the_mean_size": 10.5, "mean_absolute_difference_in_changes_between_members_as_percent_of_their_mean_size": 17.0}, "PBEsol against r²SCAN+rVV10": {"on_each_member's_sign": {"agree": 3, "disagree": 0}, "on_each_pair's_order": {"agree": 3, "disagree": 0}, "mean_difference": -87.6, "mean_absolute_difference_as_percent_of_the_mean_size": 15.4, "mean_absolute_difference_in_changes_between_members_as_percent_of_their_mean_size": 28.5}, "LDA against r²SCAN+rVV10": {"on_each_member's_sign": {"agree": 3, "disagree": 0}, "on_each_pair's_order": {"agree": 3, "disagree": 0}, "mean_difference": -20.3, "mean_absolute_difference_as_percent_of_the_mean_size": 3.6, "mean_absolute_difference_in_changes_between_members_as_percent_of_their_mean_size": 13.5}, "one-shot HSE06 against r²SCAN+rVV10": {"on_each_member's_sign": {"agree": 3, "disagree": 0}, "on_each_pair's_order": {"agree": 3, "disagree": 0}, "mean_difference": -91.3, "mean_absolute_difference_as_percent_of_the_mean_size": 16.0, "mean_absolute_difference_in_changes_between_members_as_percent_of_their_mean_size": 48.4}}}, {"quantity": "the film's gap, in eV", "methods_and_checks": ["Single points, in VASP unless another code is named, on r²SCAN+rVV10 structures that the learned potential PET-MAD searched, at 0 K with static nuclei. One-shot HSE06 is HSE06's energy and levels on r²SCAN+rVV10's orbitals, without self-consistency. The crystals' ionisation energies in HSE06, one-shot or self-consistent, against 9 from photoemission on oxides and GaN: 7% off on average (our mark is 10%), and 3 are too large in size; the changes between them are 71% off (mark 50%), and 24 of 27 go the right way. This missed our marks. A search with twice the effort, from another seed, found a lower form, by over 0.02 J/m², in 0 of 40 bare films that keep their phase. The largest gain was 0.00 J/m², or 0% of their mean surface energy. The records give the forms so found, but a film with no such start may have missed as much. One-shot gaps are wider than self-consistent ones by 10% in TiO2, 32% in CeO2, and within 5% of them in our other compounds that had both."], "members": [{"member": "HfO2", "note": "A film that we count as having left this phase is 0.16 J/m² lower in r²SCAN+rVV10. Any faces with which it leaves its phase are passed over, so its faces needn't be those that it has at other thicknesses.", "r²SCAN+rVV10": 4.55, "one-shot HSE06": 5.79}, {"member": "ZrO2", "note": "A film that we count as having left this phase is 0.14 J/m² lower in r²SCAN+rVV10. Any faces with which it leaves its phase are passed over, so its faces needn't be those that it has at other thicknesses.", "r²SCAN+rVV10": 3.63, "one-shot HSE06": 4.86}, {"member": "Hf0.5Zr0.5O2", "note": "A film that we count as having left this phase is 0.15 J/m² lower in r²SCAN+rVV10. Any faces with which it leaves its phase are passed over, so its faces needn't be those that it has at other thicknesses.", "r²SCAN+rVV10": 3.6, "one-shot HSE06": 4.84}], "agreement": {"margin": 0.05, "one-shot HSE06 against r²SCAN+rVV10": {"on_each_member's_sign": {"agree": 3, "disagree": 0}, "on_each_pair's_order": {"agree": 2, "disagree": 0, "too_close_to_tell": 1}, "mean_difference": 1.24, "mean_absolute_difference_as_percent_of_the_mean_size": 31.5, "mean_absolute_difference_in_changes_between_members_as_percent_of_their_mean_size": 1.1}}}, {"quantity": "the crystal's ionisation energy through the film's faces, as their mean, in eV", "methods_and_checks": ["Single points, in VASP unless another code is named, on r²SCAN+rVV10 structures that the learned potential PET-MAD searched, at 0 K with static nuclei. One-shot HSE06 is HSE06's energy and levels on r²SCAN+rVV10's orbitals, without self-consistency. The crystals' ionisation energies in HSE06, one-shot or self-consistent, against 9 from photoemission on oxides and GaN: 7% off on average (our mark is 10%), and 3 are too large in size; the changes between them are 71% off (mark 50%), and 24 of 27 go the right way. This missed our marks. A search with twice the effort, from another seed, found a lower form, by over 0.02 J/m², in 0 of 40 bare films that keep their phase. The largest gain was 0.00 J/m², or 0% of their mean surface energy. The records give the forms so found, but a film with no such start may have missed as much. One-shot gaps are wider than self-consistent ones by 10% in TiO2, 32% in CeO2, and within 5% of them in our other compounds that had both."], "members": [{"member": "HfO2", "note": "A film that we count as having left this phase is 0.16 J/m² lower in r²SCAN+rVV10. Any faces with which it leaves its phase are passed over, so its faces needn't be those that it has at other thicknesses.", "r²SCAN+rVV10": 8.56, "one-shot HSE06": 9.32}, {"member": "ZrO2", "note": "A film that we count as having left this phase is 0.14 J/m² lower in r²SCAN+rVV10. Any faces with which it leaves its phase are passed over, so its faces needn't be those that it has at other thicknesses.", "r²SCAN+rVV10": 8.75, "one-shot HSE06": 9.51}, {"member": "Hf0.5Zr0.5O2", "note": "A film that we count as having left this phase is 0.15 J/m² lower in r²SCAN+rVV10. Any faces with which it leaves its phase are passed over, so its faces needn't be those that it has at other thicknesses.", "r²SCAN+rVV10": 8.9, "one-shot HSE06": 9.65}], "agreement": {"margin": 0.05, "one-shot HSE06 against r²SCAN+rVV10": {"on_each_member's_sign": {"agree": 3, "disagree": 0}, "on_each_pair's_order": {"agree": 3, "disagree": 0}, "mean_difference": 0.757, "mean_absolute_difference_as_percent_of_the_mean_size": 8.7, "mean_absolute_difference_in_changes_between_members_as_percent_of_their_mean_size": 2.9}}}, {"quantity": "the mean surface stress, in N/m", "methods_and_checks": ["Single points, in VASP unless another code is named, on r²SCAN+rVV10 structures that the learned potential PET-MAD searched, at 0 K with static nuclei. One-shot HSE06 is HSE06's energy and levels on r²SCAN+rVV10's orbitals, without self-consistency. It hasn't been checked against measurements. A search with twice the effort, from another seed, found a lower form, by over 0.02 J/m², in 0 of 40 bare films that keep their phase. The largest gain was 0.00 J/m², or 0% of their mean surface energy. The records give the forms so found, but a film with no such start may have missed as much."], "members": [{"member": "HfO2", "note": "A film that we count as having left this phase is 0.16 J/m² lower in r²SCAN+rVV10. Any faces with which it leaves its phase are passed over, so its faces needn't be those that it has at other thicknesses.", "r²SCAN+rVV10": -4.32}, {"member": "ZrO2", "note": "A film that we count as having left this phase is 0.14 J/m² lower in r²SCAN+rVV10. Any faces with which it leaves its phase are passed over, so its faces needn't be those that it has at other thicknesses.", "r²SCAN+rVV10": -2.92}, {"member": "Hf0.5Zr0.5O2", "note": "A film that we count as having left this phase is 0.15 J/m² lower in r²SCAN+rVV10. Any faces with which it leaves its phase are passed over, so its faces needn't be those that it has at other thicknesses.", "r²SCAN+rVV10": -3.05}]}]}